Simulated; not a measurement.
{"formula": "Cs2ZnSiS4", "space_group": "Fddd", "property": "electric field gradients and quadrupole couplings", "method": {"name": "r²SCAN+rVV10", "program": "dft", "known_error": "In our tests on 74 crystals, 83 quadrupole couplings of various elements lay typically 10% from the measured ones, and within 25% four times in five, though small ones can be far off."}, "notes": ["The gradients are for atoms at rest. Vzz is the tensor's principal value of largest size. A coupling is the size of eQVzz/h, for the isotope's tabulated quadrupole moment Q (Stone, IAEA, INDC(NDS)-0833, 2021).", "The remaining notes are on the crystal's structure and ground state.", "The gap in r²SCAN+rVV10 is typically 20 to 30% too narrow, by our tests."], "caution": "Some of these results are doubtful; see the notes after them.", "structure": {"origin_choice": 2, "cell": {"a": 5.788, "b": 13.348, "c": 24.354}, "sites": [["Cs", "16g", 0.125, 0.125, 0.3012], ["Zn", "8a", 0.125, 0.125, 0.125], ["Si", "8b", 0.125, 0.125, 0.625], ["S", "32h", 0.0994, 0.285, 0.8257]], "relaxed_in": "r²SCAN+rVV10", "starting_structure": "a calculated one from the Alexandria database"}, "values": {"sites": {"Cs": {"Vzz_1e21_V_per_m2": 8.87, "asymmetry": 0.46, "isotope": "133Cs", "quadrupole_coupling_size_MHz": 0.736, "highest_NQR_line_MHz": 0.154}, "Zn": {"Vzz_1e21_V_per_m2": -1.9, "asymmetry": 0.19, "Vzz_axis": "along a", "isotope": "67Zn", "quadrupole_coupling_size_MHz": 5.61, "highest_NQR_line_MHz": 1.67}, "Si": {"Vzz_1e21_V_per_m2": -0.044, "asymmetry": 0.23}, "S": {"Vzz_1e21_V_per_m2": 9.11, "asymmetry": 0.85, "isotope": "33S", "quadrupole_coupling_size_MHz": 15.3, "highest_NQR_line_MHz": 8.51}}}, "ground_state": {"method": "r²SCAN+rVV10", "program": "dft", "energy_above_hull_meV_per_atom": 10, "magnetic_order": "none"}, "notes_on_the_results": {"notes": ["Where the asymmetry is near 1, Vzz's sign and axis say little.", "The remaining notes are on the crystal's structure and ground state.", "The crystal lies 10 meV per atom above another structure of this formula, one from our own calculations in space group C2."]}, "run_times": {"this_property": ["r²SCAN+rVV10 single point with electric field gradients (16 atoms, 80 k-points): 46 s on 4 vCPUs (Intel Xeon)."]}}